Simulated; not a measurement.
{"formula": "Ra2InO3Cl", "space_group": "P4/nmm", "property": "refractive index and optical absorption", "method": {"name": "r²SCAN by independent particles, moved to HSE06's gap, without excitons, local fields, phonons or spin–orbit coupling", "program": "dft", "known_error": "In our tests on 54 crystals with direct gaps over 1.2 eV, it missed the refractive index measured below the gap by 3% on average, while Abbe numbers were about a quarter too high, and absorption near the edge was often only half the measured."}, "notes": ["The onsets share the error of HSE06's gap. In our tests on 31 oxides and halides of Zn, Cd, Ga, In, Ge, Sn or Sb, HSE06's gap was nearly always narrower than the measured one, by 0.55 eV on average.", "The remaining notes are on the crystal's structure and ground state.", "Nearly all the compounds of Ra from which the hull is built are copies of like elements' compounds, so a missing competing phase is likelier than usual.", "The gap of an oxide of Zn, Cd, In or tetravalent Sn in r²SCAN is often half the real one."], "caution": "Some of these results are doubtful; see the notes after them.", "values": {"refractive_index_at_long_wavelengths": 1.94, "electronic_permittivity": 3.77, "refractive_index_at_589_nm": 1.99, "refractive_index_at_589_nm_by_polarisation": {"across c": 2.0, "along c": 1.97}, "birefringence_at_long_wavelengths": 0.018, "birefringence_at_589_nm": 0.023, "abbe_number": 26, "onset_of_direct_absorption_at_1_per_μm_eV": 3.58, "onset_above_band_gap_eV": 0.62, "onset_of_direct_absorption_at_10_per_μm_eV": 4.17, "direct_absorption_at_589_nm_per_μm": 0, "efficiency_of_an_ideal_solar_cell_0.5_μm_thick_by_direct_absorption_percent": 0.8}, "structure": {"origin_choice": 2, "cell": {"a": 4.297, "c": 15.564}, "sites": [["Ra", "2c", 0.25, 0.25, 0.0949], ["Ra", "2c", 0.25, 0.25, 0.3513], ["In", "2c", 0.25, 0.25, 0.7878], ["O", "2c", 0.25, 0.25, 0.9221], ["O", "4f", 0.75, 0.25, 0.2351], ["Cl", "2c", 0.25, 0.25, 0.5749]], "relaxed_in": "r²SCAN", "starting_structure": "a guess, made by putting other elements into another crystal's structure, with its cell estimated from like compounds, by learned potentials and a fit to DFT's volumes"}, "ground_state": {"method": "r²SCAN", "program": "dft", "energy_above_hull_meV_per_atom": 0, "magnetic_order": "none"}, "notes_on_the_results": {"notes": ["Every transition is moved up by 0.87 eV, which makes the least direct gap 3.46 eV, as in HSE06. The band gap in HSE06 is 2.96 eV, and without phonons nothing is absorbed between the two.", "The transition across r²SCAN's least direct gap, at Γ, is forbidden or nearly so: its Kane energy 2|p|²/m is under 0.01 eV. The first transition at that point whose mean Kane energy is 1 eV or more lies 0.10 eV higher.", "The polarisations' onsets lie close together: their spread, from where one reaches 1 per μm to where all do, is 0.06 eV.", "Up to 10 eV, the mean ε₂, smoothed by 0.1 eV, has peaks of 0.99 at 4.1 eV and 4.9 at 9.4 eV.", "Sunlight (AM1.5G) offers 2.1 mA/cm² above the band gap of 2.96 eV, of which a film 500 nm thick on a mirror, with no reflection at its front, absorbs 0.3 by direct transitions. With only the radiative loss of a perfect absorber with that gap, a film's efficiency would be 0.8%. With so indirect a gap a real film also absorbs with a phonon's help, as silicon does, and could be far more efficient.", "Spin–orbit coupling, which is left out, narrows the least direct gap by 0.17 eV, and may move the onsets by as much."]}, "run_times": {"this_property": ["HSE06 single point with band energies (14 atoms, 36 k-points, bands at 4 k-points): 30 s on 32 vCPUs (Intel Xeon).", "r²SCAN single point with independent-particle optics, 2 runs (14 atoms, 64 k-points): 24 s (1 k-point for the optics, 46 empty bands) and 4.6 min (76 empty bands, k·p interpolation between the k-points) on 4 vCPUs (AMD EPYC).", "Together these used 36 vCPU-minutes."]}}